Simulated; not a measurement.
{"material": "amorphous Si₇₇K₂₃ oxide", "family": "silicate glasses and oxynitrides", "design": {"base": "Si", "second": "K", "second_percent": 23, "third": null, "third_percent": 0, "fourth": null, "fourth_percent": 0, "nitrogen": 0}, "nominal_atomic_percent": {"K": 8.66, "O": 62.34, "Si": 29.0}, "method": "The learned potential PET-MAD-S 1.6 cooled 6 melts of about 100 atoms (starting temperature 4000 to 4400 K) at 89 to 98 K/ps, with its pressure corrected to DFT's, to 45% of their starting temperature, and then to 300 K in a few ps. r²SCAN+rVV10 then relaxed each glass's atoms and volume at 0 K. Springs kept the hot anions from pairing. So fast a quench leaves more disorder than a real glass has, and the composition may really crystallise or unmix. VASP then calculated the cells in r²SCAN+rVV10 at one k-point, without spin. A cell counts as relaxed if no force is over 0.15 eV/Å. A learned potential proposes how the ions follow a strain or a field, and directions in which it slides are pinned. That can leave one cell's modulus a fifth too high. The moduli are Voigt's averages, an upper bound. Neighbours are counted within 1.32 times the cation's usual distance to its three nearest anions, and their means are over the cations. The mean bond length averages each kind of bond's median. The formation energy is from the elements' crystals and molecules, whose runs had their own cutoff and k-meshes, with no correction. The electrons' responses are plain r²SCAN's. The spectrum is of independent electrons on a finer mesh, with the empty bands raised by HSE06's shift. Tauc's line is fitted where α is 30,000 to 200,000 per cm, and no gap is given where it ends well below the cells' lowest transitions. The index is at 633 nm, from ε∞ in a finite field, with that spectrum's dispersion.", "check_against_measurements": {"summary": "Against measurements on dense films and bulk glasses of oxides and oxynitrides, this method's mean error, and its root-mean-square error in a change, were: density 1% low and 5% (45 cases); Young's modulus 18% low and 21% (29 cases); index 1% high and 3% (34 cases); dielectric constant κ 3% low and 37% (76 cases); Tauc gap 13% low and 23% (31 cases, and 1 with no value). Over amorphous materials of all sorts, they were 1% high and 2% for 50 bond lengths, and 1% high and 13% for 53 coordination numbers. No formation energy or thermal conductivity was compared.", "properties": {"density": {"bar": "met", "least_change_taken_as_resolved": "12%"}, "Young's modulus": {"bar": "missed, with an error in a change of 21% (23% among films), against a bar of 11% and 64% for predicting no change", "least_change_taken_as_resolved": "26%"}, "refractive index": {"bar": "missed, with an error in a change of 4.1% among films, against a bar of 3.5% and 19% for predicting no change", "least_change_taken_as_resolved": "7%"}, "dielectric constant κ": {"bar": "missed, with an error in a change of 37% (45% among films), against a bar of 15% and 90% for predicting no change", "least_change_taken_as_resolved": "57%"}, "Tauc gap": {"bar": "missed, with an error in a change of 23%, against a bar of 9% and 39% for predicting no change", "least_change_taken_as_resolved": "26%"}, "mean bond length": {"bar": "missed, with an error in a change of 2.7% among films, against a bar of 2% and 22% for predicting no change", "least_change_taken_as_resolved": "4%"}, "mean coordination number": {"bar": "missed, with an error in a change of 13% (15% among films), against a bar of 10% and 69% for predicting no change", "least_change_taken_as_resolved": "17%"}}}, "density_g_per_cm3": {"mean": 2.244, "standard_error": 0.042, "cells": 6}, "youngs_modulus_gpa": {"mean": 45.147, "standard_error": 2.425, "cells": 6}, "refractive_index": {"mean": 1.478, "standard_error": 0.009, "cells": 4}, "static_dielectric_constant": {"mean": 5.266, "standard_error": 0.213, "cells": 4}, "tauc_gap_ev": {"mean": 6.457, "standard_error": 0.069, "cells": 4}, "mean_coordination": {"mean": 4.531, "standard_error": 0.073, "cells": 6}, "mean_bond_length_angstrom": {"mean": 2.018, "standard_error": 0.022, "cells": 6}, "formation_energy_ev_per_atom": {"mean": -2.874, "standard_error": 0.008, "cells": 6}, "reuss_lower_bound_on_youngs_modulus_gpa": 35.322, "neighbours": {"K": {"O": {"number": 6.212, "median_distance_angstrom": 2.869}}, "O": {"K": {"number": 0.864, "median_distance_angstrom": 2.869}, "Si": {"number": 1.874, "median_distance_angstrom": 1.626}}, "Si": {"O": {"number": 4.029, "median_distance_angstrom": 1.626}}}, "spectrum": {"note": "Near and below the gap it includes the defect states that so fast a quench leaves.", "photon_energy_ev": [5.5, 6.0, 6.5, 7.0, 7.5, 8.0, 8.5, 9.0, 9.5], "epsilon_2": [0.009, 0.031, 0.071, 0.092, 0.15, 0.239, 0.338, 0.563, 0.808]}, "notes_on_the_results": {"remarks": ["HSE06's highest filled and lowest empty levels at Γ, which may be a defect's, lie 5.44, 5.38, 5.44, 4.65 eV apart in the cells. It puts the six levels on each side of the gap 1.00 eV further apart, on average, than r²SCAN does.", "Tauc's line is fitted to the cells' mean r²SCAN spectrum of independent electrons, raised by that much, where α is 30,000 to 200,000 cm⁻¹. α first reaches 10,000 cm⁻¹ at 6.30 eV and 100,000 cm⁻¹ at 8.70 eV.", "The cells' own indices are 1.464, 1.503, 1.478, 1.467, and those cells' mean density is 2.291 g/cm³."]}, "run_times": ["melt and quench on the learned potential PET-MAD-S 1.6 (with VASP's single points, to correct its pressure), 6 runs (99 to 102 atoms): 3,376 to 7,270 s each on 4 vCPUs (AMD EPYC, Intel Xeon).", "r²SCAN+rVV10 relaxation in VASP, 6 runs (99 to 102 atoms): 261 to 1,187 s each on 16 vCPUs (AMD EPYC, Intel Xeon).", "r²SCAN response to a field in VASP, 4 runs (99 to 102 atoms): 767 to 3,184 s each on 16 vCPUs (AMD EPYC, Intel Xeon).", "r²SCAN+rVV10 force constants in VASP, 4 runs (99 to 102 atoms): 482 to 927 s each on 16 vCPUs (AMD EPYC, Intel Xeon).", "r²SCAN+rVV10 elastic constants in VASP, 6 runs (99 to 102 atoms): 742 to 1,034 s each on 16 vCPUs (AMD EPYC, Intel Xeon).", "HSE06 levels in VASP, 4 runs (99 to 102 atoms): 135 to 214 s each on 16 vCPUs (AMD EPYC, Intel Xeon).", "r²SCAN optical spectrum in VASP, 4 runs (99 to 102 atoms): 458 to 575 s each on 16 vCPUs (AMD EPYC, Intel Xeon).", "r²SCAN response to a field in VASP (again, by damped steps, as the Born charges had missed their sum rule) (102 atoms): 1,665 s on 16 vCPUs (Intel Xeon)."]}